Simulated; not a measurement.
{"material": "YPb₃ on GaN(10-10)", "family": "contacts to nitride semiconductors", "design": {"semiconductor": "GaN", "face": "(10-10)", "contact": "YPb3"}, "name": "YPb₃ on GaN(10-10)", "semiconductor": "GaN", "semiconductor_face": "(10-10)", "contact": "YPb3", "contact_structure": "relaxed from COD 1522335", "contact_space_group": "Pm-3m", "spin": "none, so any magnetic order is left out", "terminating_element": null, "segregated_element": null, "method": "Periodic cells of alternating semiconductor and contact, each with two interfaces and its own orientation of the contact, which takes the strain. The learned potential PET-MAD chose each cell's endings and arrangement. Our DFT code then relaxed all but the semiconductor's middle in r²SCAN (PAW, 480 eV). A barrier joins r²SCAN's Fermi level to the bulk's HSE06 band edges through the electrostatic potential in that middle, with spin–orbit coupling in the valence edge. It and the interface energy are means of the cell's two interfaces. The interface energy is against the bulk semiconductor and the strained contact, whose strain energy is the learned potential's, at the chemical potentials given, which are in the middle of any range that is left free, and against the pure element for any added atoms. That with no reservoir has each cell at the potentials that favour it least, of those that the two crystals allow. A relaxation has settled once its forces are under 0.12 eV/Å and the next step promises under 0.03 eV, or once they are under 0.35 eV/Å and two steps have gained under 0.03 eV.", "check_against_measurements": {"summary": "This method failed its comparison with measurements on such contacts. Against published electron barriers of 13 contacts on GaN and AlN, it was 1.16 eV off (root mean square), though studies of n-type and p-type layers differ by more than that among themselves. Within one study, the difference between two contacts was 1.00 eV off, which is worse than the 0.42 eV of predicting none. AlGaN₂, BN, most compounds and interface energies are unchecked. That comparison came before the search was made to favour stoichiometric faces, and a rerun of most of its cases was still worse than predicting none. The calculated gaps of GaN and AlN are 3.15 and 5.61 eV, against a measured 3.43 (Liu et al., MRS Proceedings) and 6.02 (Physical Review B 82, 075208, 2010). So these values are this method's, and aren't known to be a real contact's.", "properties": {}}, "notes": ["with one cell, the barrier is that of the arrangement found, and another search could give a different one", "every interface is clean and at 0 K; the search lets the outer 3 to 4 Å of each crystal mix, which for a reactive metal can take up most or all of the contact, as that may be only 11 Å thick", "the search is short and can miss the lowest arrangement, and the barriers have no image lowering or band bending", "the k-mesh is shifted to leave out the zone's centre, so states at a band's very edge aren't sampled; a negative barrier means that the Fermi level lies in the band, and its size is rough", "VASP supplied the band edges' small steps from the k-mesh to the true extrema, and the spin–orbit shift", "in choosing the cells, any more or less N than a stoichiometric face has was priced at whichever end of the semiconductor's range of chemical potentials favours it least"], "electron_barrier_eV": 0.85, "hole_barrier_eV": 2.3, "hse06_band_gap_eV": 3.15, "interface_energy_J_per_m2": 0.32, "interface_energy_with_no_reservoir_J_per_m2": 0.91, "values_are": "means over the cells", "cells_without_a_result": 0, "barrier_standard_error_eV": 0.27, "barrier_standard_error_is": "from the 0.27 eV by which such a contact's cells usually scatter", "chemical_potentials_against_the_elements_eV": {"Ga": -0.65, "N": -0.65, "Y": -0.75, "Pb": -0.25}, "cells": [{"contact_face": "(100)", "contact_strains_percent": [6.9, -1.6], "area_angstrom2": 49.7, "formula": "Ga46N47Pb18Y10", "electron_barrier_eV": 0.85, "hole_barrier_eV": 2.3, "interface_energy_J_per_m2": 0.32, "rough_electron_barriers_at_the_semiconductors_upper_and_lower_faces_from_the_field_in_its_middle_eV": [0.96, 0.75], "k_mesh": [6, 4, 1], "largest_force_eV_per_angstrom": 0.06, "relaxation_settled": true, "thickest_mixed_layer_angstrom": 0.0, "contact_atoms": 28, "contact_atoms_over_3.6_angstrom_from_the_semiconductors": 20, "structure_from_the_learned_potential": {"lattice_angstrom": [[0.0, 5.194, 0.0], [-9.565, 0.0, 0.0], [3.319, 2.162, 38.395]], "species": ["Pb", "Pb", "Pb", "Pb", "Pb", "Y", "Pb", "Y", "N", "Y", "N", "Ga", "Ga", "Ga", "Ga", "N", "N", "Ga", "N", "N", "N", "Ga", "N", "Ga", "Ga", "N", "Ga", "N", "Ga", "N", "Ga", "Ga", "N", "Ga", "N", "Ga", "N", "Ga", "N", "Ga", "N", "Ga", "N", "Ga", "N", "Ga", "N", "Ga", "N", "Ga", "N", "Ga", "N", "Ga", "N", "Ga", "N", "Ga", "N", "Ga", "N", "Ga", "N", "Ga", "N", "Ga", "N", "Ga", "N", "Ga", "N", "Ga", "N", "Ga", "N", "Ga", "N", "Ga", "N", "Ga", "Ga", "Ga", "N", "N", "N", "N", "Ga", "N", "N", "Ga", "Ga", "Ga", "N", "Ga", "Ga", "N", "N", "N", "N", "Ga", "Ga", "N", "Y", "Y", "Y", "Pb", "Pb", "Pb", "Pb", "Y", "Pb", "Y", "Pb", "Pb", "Pb", "Pb", "Pb", "Y", "Pb", "Y", "Pb"], "cartesian_positions_angstrom": [[-3.719, 3.121, -15.121], [-1.226, 0.41, -15.065], [-6.078, 0.511, -14.898], [-8.358, 3.168, -14.772], [-3.704, 0.444, -12.73], [-1.435, 2.846, -12.746], [-8.408, 0.506, -12.601], [-5.626, 3.074, -12.271], [-1.518, 2.96, -10.413], [-1.526, 0.147, -10.377], [-4.91, 3.217, -10.172], [-4.833, 5.183, -10.072], [-7.919, 4.903, -9.992], [-3.226, 2.597, -9.313], [-9.443, 2.61, -9.247], [-6.406, 0.623, -9.177], [-3.292, 0.661, -9.166], [-6.508, 2.586, -9.171], [-9.375, 0.663, -9.12], [-3.186, 3.237, -7.451], [-0.003, 3.242, -7.39], [-3.201, 5.193, -7.347], [-6.389, 3.228, -7.348], [-9.544, 5.199, -7.306], [-6.374, 5.187, -7.301], [-1.599, 0.641, -6.451], [-1.606, 2.601, -6.471], [-4.78, 0.637, -6.424], [-4.766, 2.593, -6.457], [-7.961, 0.639, -6.4], [-7.985, 2.593, -6.417], [-4.781, -0.002, -4.583], [-4.779, 3.235, -4.619], [-1.596, 0.002, -4.596], [-1.597, 3.236, -4.627], [-7.969, -0.003, -4.569], [-7.975, 3.239, -4.598], [-6.377, 2.599, -3.682], [-6.377, 0.642, -3.682], [-3.188, 2.599, -3.682], [-3.188, 0.642, -3.682], [0.0, 2.599, -3.682], [0.0, 0.642, -3.682], [-3.188, 0.002, -1.841], [-3.188, 3.239, -1.841], [0.0, 0.002, -1.841], [0.0, 3.239, -1.841], [-6.377, 0.002, -1.841], [-6.377, 3.239, -1.841], [-4.783, 2.599, -0.92], [-4.783, 0.642, -0.92], [-1.594, 2.599, -0.92], [-1.594, 0.642, -0.92], [-7.971, 2.599, -0.92], [-7.971, 0.642, -0.92], [-1.594, 0.002, 0.92], [-1.594, 3.239, 0.92], [-7.971, 0.002, 0.92], [-7.971, 3.239, 0.92], [-4.783, 0.002, 0.92], [-4.783, 3.239, 0.92], [-3.188, 2.599, 1.841], [-3.188, 0.642, 1.841], [0.0, 2.599, 1.841], [0.0, 0.642, 1.841], [-6.377, 2.599, 1.841], [-6.377, 0.642, 1.841], [0.0, 0.002, 3.682], [0.0, 3.239, 3.682], [-6.377, 0.002, 3.682], [-6.377, 3.239, 3.682], [-3.188, 0.002, 3.682], [-3.188, 3.239, 3.682], [-1.59, 2.599, 4.59], [-1.592, 0.643, 4.603], [-7.973, 2.6, 4.596], [-7.969, 0.641, 4.621], [-4.785, 2.6, 4.584], [-4.785, 0.646, 4.593], [-4.794, 5.195, 6.404], [-1.576, 5.194, 6.423], [-7.966, 5.2, 6.457], [-4.792, 3.243, 6.435], [-1.588, 3.237, 6.445], [-7.98, 3.241, 6.45], [-3.198, 0.649, 7.307], [-3.196, 2.599, 7.326], [-9.566, 0.637, 7.386], [-6.348, 0.655, 7.382], [-9.565, 2.595, 7.367], [-6.383, 2.61, 7.354], [-3.211, 5.18, 9.078], [-3.182, 3.239, 9.167], [-6.316, 5.225, 9.206], [-0.01, 5.21, 9.229], [-6.456, 3.28, 9.177], [-0.03, 3.252, 9.275], [-7.953, 0.681, 10.08], [-1.629, 0.639, 10.086], [-1.637, 2.58, 10.092], [-7.996, 2.644, 10.192], [-4.682, 0.416, 10.37], [-4.862, 2.757, 10.6], [-2.791, 0.234, 11.921], [-7.561, 0.133, 12.152], [-2.794, 2.777, 13.747], [-7.393, 2.705, 13.971], [-5.113, 5.302, 14.215], [-0.416, 0.124, 14.134], [-7.589, 5.246, 16.427], [-0.353, 2.671, 16.34], [-2.693, 5.245, 16.387], [-5.107, 2.671, 16.399], [-0.354, 5.275, 18.79], [-7.532, 2.652, 18.722], [-5.14, 5.27, 18.706], [-2.714, 2.661, 18.718], [-7.454, 5.231, 21.072], [-0.355, 2.655, 21.081], [-2.834, 5.26, 21.069], [-5.13, 2.65, 21.085]]}, "structure_relaxed_in_r2scan": {"lattice_angstrom": [[0.0, 5.194, 0.0], [-9.565, 0.0, 0.0], [3.31, 2.065, 38.551]], "species": ["Pb", "Pb", "Pb", "Pb", "Pb", "Y", "Pb", "Y", "N", "Y", "N", "Ga", "Ga", "Ga", "Ga", "N", "N", "Ga", "N", "N", "N", "Ga", "N", "Ga", "Ga", "N", "Ga", "N", "Ga", "N", "Ga", "Ga", "N", "Ga", "N", "Ga", "N", "Ga", "N", "Ga", "N", "Ga", "N", "Ga", "N", "Ga", "N", "Ga", "N", "Ga", "N", "Ga", "N", "Ga", "N", "Ga", "N", "Ga", "N", "Ga", "N", "Ga", "N", "Ga", "N", "Ga", "N", "Ga", "N", "Ga", "N", "Ga", "N", "Ga", "N", "Ga", "N", "Ga", "N", "Ga", "Ga", "Ga", "N", "N", "N", "N", "Ga", "N", "N", "Ga", "Ga", "Ga", "N", "Ga", "Ga", "N", "N", "N", "N", "Ga", "Ga", "N", "Y", "Y", "Y", "Pb", "Pb", "Pb", "Pb", "Y", "Pb", "Y", "Pb", "Pb", "Pb", "Pb", "Pb", "Y", "Pb", "Y", "Pb"], "cartesian_positions_angstrom": [[-3.732, 3.198, -15.162], [-1.305, 0.538, -15.176], [-6.09, 0.58, -14.938], [-8.423, 3.272, -14.89], [-3.724, 0.503, -12.716], [-1.444, 2.854, -12.781], [-8.483, 0.542, -12.666], [-5.642, 3.159, -12.277], [-1.504, 2.962, -10.381], [-1.517, 0.154, -10.394], [-4.924, 3.226, -10.157], [-4.829, 5.207, -10.111], [-7.893, 4.956, -10.063], [-3.228, 2.601, -9.313], [-9.434, 2.597, -9.239], [-6.396, 0.638, -9.163], [-3.283, 0.657, -9.163], [-6.509, 2.594, -9.162], [-9.375, 0.643, -9.118], [-3.186, 3.237, -7.434], [-0.0, 3.235, -7.374], [-3.2, 5.193, -7.356], [-6.388, 3.237, -7.329], [-9.539, 5.191, -7.316], [-6.374, 5.194, -7.315], [-1.595, 0.639, -6.448], [-1.606, 2.596, -6.474], [-4.778, 0.639, -6.419], [-4.767, 2.593, -6.46], [-7.959, 0.642, -6.395], [-7.982, 2.592, -6.418], [-4.782, -0.002, -4.588], [-4.778, 3.236, -4.613], [-1.596, 0.001, -4.601], [-1.597, 3.236, -4.621], [-7.969, -0.002, -4.574], [-7.974, 3.24, -4.589], [-6.377, 2.599, -3.682], [-6.377, 0.642, -3.682], [-3.188, 2.599, -3.682], [-3.188, 0.642, -3.682], [0.0, 2.599, -3.682], [0.0, 0.642, -3.682], [-3.188, 0.002, -1.841], [-3.188, 3.239, -1.841], [0.0, 0.002, -1.841], [0.0, 3.239, -1.841], [-6.377, 0.002, -1.841], [-6.377, 3.239, -1.841], [-4.783, 2.599, -0.92], [-4.783, 0.642, -0.92], [-1.594, 2.599, -0.92], [-1.594, 0.642, -0.92], [-7.971, 2.599, -0.92], [-7.971, 0.642, -0.92], [-1.594, 0.002, 0.92], [-1.594, 3.239, 0.92], [-7.971, 0.002, 0.92], [-7.971, 3.239, 0.92], [-4.783, 0.002, 0.92], [-4.783, 3.239, 0.92], [-3.188, 2.599, 1.841], [-3.188, 0.642, 1.841], [0.0, 2.599, 1.841], [0.0, 0.642, 1.841], [-6.377, 2.599, 1.841], [-6.377, 0.642, 1.841], [0.0, 0.002, 3.682], [0.0, 3.239, 3.682], [-6.377, 0.002, 3.682], [-6.377, 3.239, 3.682], [-3.188, 0.002, 3.682], [-3.188, 3.239, 3.682], [-1.588, 2.598, 4.6], [-1.591, 0.643, 4.594], [-7.975, 2.599, 4.607], [-7.969, 0.641, 4.612], [-4.785, 2.599, 4.59], [-4.785, 0.647, 4.58], [-4.794, 5.195, 6.404], [-1.569, 5.192, 6.429], [-7.966, 5.199, 6.463], [-4.789, 3.246, 6.422], [-1.574, 3.238, 6.439], [-7.982, 3.242, 6.446], [-3.194, 0.652, 7.286], [-3.189, 2.599, 7.319], [-9.562, 0.64, 7.382], [-6.35, 0.654, 7.364], [-9.558, 2.597, 7.399], [-6.382, 2.608, 7.36], [-3.201, 5.188, 9.074], [-3.168, 3.242, 9.135], [-6.328, 5.222, 9.207], [0.005, 5.214, 9.246], [-6.438, 3.271, 9.159], [-0.013, 3.25, 9.276], [-7.945, 0.684, 10.094], [-1.63, 0.642, 10.077], [-1.628, 2.59, 10.108], [-7.973, 2.662, 10.262], [-4.676, 0.43, 10.321], [-4.836, 2.761, 10.556], [-2.763, 0.211, 11.936], [-7.613, 0.054, 12.172], [-2.791, 2.741, 13.878], [-7.502, 2.621, 14.148], [-5.141, 5.276, 14.171], [-0.446, 0.12, 14.133], [-7.685, 5.207, 16.425], [-0.416, 2.689, 16.415], [-2.7, 5.352, 16.376], [-5.151, 2.699, 16.416], [-0.397, 5.244, 18.827], [-7.553, 2.69, 18.744], [-5.181, 5.256, 18.727], [-2.783, 2.689, 18.729], [-7.498, 5.37, 21.089], [-0.405, 2.671, 21.152], [-2.861, 5.18, 21.132], [-5.172, 2.676, 21.163]]}}], "notes_on_the_results": {"notes": ["the search could add or remove atoms at the chemical potentials given, as if from a reservoir, and the interface energy includes what that gained; had the two crystals been their only source, with pure elements left over, the same cells would give 0.91 J/m², or less if those elements reacted in turn"]}, "run_times": ["structure search with the learned potential PET-MAD (121 atoms): 588 s on 16 vCPUs (AMD EPYC).", "r²SCAN relaxation in our DFT code (121 atoms): 365 s on 16 vCPUs (AMD EPYC).", "r²SCAN single point in our DFT code (121 atoms): 807 s on 16 vCPUs (AMD EPYC)."]}